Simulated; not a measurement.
{"formula": "LaCu2Ga2", "space_group": "I4/mmm", "property": "optical response and colour of a metal", "method": {"name": "r²SCAN", "program": "dft", "known_error": "In our tests on 21 metals, its reflectance near 633 nm missed the measured one by 4 percentage points in the median, but by 19 to 28 in copper, TiN and AuAl₂, and in an earlier test by 38 in VN."}, "notes": ["The spectrum is that of independent particles, without local fields or spin–orbit coupling. The free electrons' damping isn't calculated, but taken as 0.1 eV. The transitions between bands are smeared by 0.1 eV, and their lifetimes, which would smooth peaks and dips, are left out.", "A reflectance is a flat surface's at normal incidence, and the colour is that of its mirror reflection in daylight. They and ε are means over polarisations. The film is free-standing and has that mean ε, and the sunlight is AM1.5G. The sphere is far smaller than the wavelength, and a value for a range is a mean over photon energy. The dip is the lowest clear local minimum from 390 to 750 nm, and its place is only rough.", "r²SCAN puts the filled d bands of Cu too high, so any transitions from them begin too low, in a true metal by some tenths of an eV. r²SCAN misplaces the f levels of La, so the transitions from or to them are unreliable.", "The lowest plasmon is taken as the first energy at which ε₁ rises through zero with an ε₂ under 2, or under 5 if that zero is sharp. The strongest peak of energy loss can lie far higher. Over 8 eV ε₁ often grazes zero, so the plasmon can be many eV wide, and another zero could have counted. Its energy hasn't been tested against measurement."], "structure": {"cell": {"a": 4.34, "c": 9.771}, "sites": [["La", "2a", 0, 0, 0], ["Cu", "4d", 0, 0.5, 0.25], ["Ga", "4e", 0, 0, 0.3703]], "relaxed_in": "r²SCAN", "starting_structure": "a calculated one from the Alexandria database"}, "values": {"unscreened_plasma_energy_of_free_electrons_eV": 5.41, "least_unscreened_plasma_energy_over_polarisations_eV": 5.12, "polarisation_of_plasmon_and_onset": "along c", "lowest_plasmon_eV": 13.56, "interband_onset_eV": null, "reflectance_percent": {"450 nm": 44, "550 nm": 44, "633 nm": 61, "650 nm": 63}, "permittivity_at_633_nm": {"ε1": -6.4, "ε2": 9.2}, "dip_in_reflectance": {"wavelength_nm": 510, "reflectance_percent": 42}, "interband_ε2": {"0.5 eV": 56, "0.75 eV": 39, "1 eV": 28, "1.25 eV": 19, "1.5 eV": 14, "2 eV": 8.1, "3 eV": 9.7, "5 eV": 9.6}, "plasmonic_quality_−ε1/ε2_at_633_nm": 0.69, "colour_CIELAB": {"L*": 74, "a*": 11, "b*": 3, "C*": 11}, "sunlight_absorbed_by_an_opaque_piece_percent": 38, "daylight_through_a_10_nm_film_percent": 42, "width_of_hyperbolic_range_eV": 0.0, "absorption_of_a_small_sphere_in_water_um2_per_um3": {"400 to 700 nm": 24, "700 to 1350 nm": 5.7}, "mean_interband_ε2_from_800_to_2500_nm": 29}, "ground_state": {"method": "r²SCAN", "program": "dft", "energy_above_hull_meV_per_atom": 15, "magnetic_order": "none"}, "notes_on_the_results": {"notes": ["The free electrons' plasma energy is 5.41 eV (5.1 across c and 6.0 along c). The plasmon is given for light polarised along c, where the crystal conducts best. That polarisation's ε₁ first rises through zero at 2.44 eV, but with an ε₂ of 7.0 that is too damped to count as a plasmon. The lowest zero that is sharp, or has little loss, is the plasmon at 13.56 eV.", "Up to 8 eV, the mean ε₂ of the transitions between bands has local peaks of 11 at 2.7 eV and 11 at 4.2 eV. For light polarised along c, the ε₂ of the transitions between bands is already over 1 at 0.3 eV, the lowest energy that is looked at, so no onset is given. A clear window, in which it stays under 1 just above the plasmon, is looked for only where the plasmon lies under 5 eV.", "At 633 nm, by axis, ε is −5.0 + 11i across c and −9.1 + 5.6i along c. Depending on the polarisation, it reflects 55% across c and 74% along c, a contrast of 18 points by the unrounded values.", "Between 0.5 and 5 eV, a small sphere of it in water absorbs with its most prominent peak at 3.23 eV, where its cross-section for each volume is 40 μm² per μm³ and ε is −1.0 + 7.1i for the polarisation that absorbs most. By 5 eV that cross-section has risen further, to 55. The sphere's plasmon needs ε₁ near −3.5 and a small ε₂.", "From 4.19 eV to 4.96 eV, ε₁ is negative for one polarisation and positive for another, and that is the widest of several such stretches. But to count as hyperbolic it has to be larger in size than ε₂ in both, and no such range is 0.05 eV wide. Within that stretch it comes nearest at 4.39 eV, where ε is 0.84 + 11i across c and −0.79 + 11i along c."]}, "run_times": {"this_property": ["r²SCAN single point with independent-particle optics (5 atoms, 600 k-points, 79 bands, k·p interpolation between the k-points): 55 s on 4 vCPUs (AMD EPYC)."]}}